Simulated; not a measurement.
{"formula": "Zr3CN2", "space_group": "P-3m1", "property": "orbital make-up of the electronic states", "method": {"name": "r²SCAN, with Löwdin's projections of the states", "program": "our DFT code", "known_error": "In our tests on 61 crystals, our DFT code and VASP agreed within 0.05 eV on a centre and 1 point on a share nine times in ten, but another choice of orbitals often changes a share by 10 to 60% of itself, and typically moves a centre by 0.1 eV, or by 0.3 for an early metal's d and 0.7 for a metal's p."}, "notes": ["Our DFT code projects the states on free atoms' orbitals, made orthogonal by Löwdin's method, and our own script averages over energy, so counts and shares are approximate.", "A shell's centre is the mean energy of the middle 80% of its filled states, over all its element's atoms, and its marks are the means around their 10% and 90% points. Its count includes its share of the bonds, so a formally empty shell has one too.", "What a shell has below the lowest energy that is counted, as in the 2s bands of N, O and F, is left out, so its count can be short.", "Energies are from the Fermi level, and states are counted down to −12 eV. A shell may have gaps between its marks, so its centre is a mean and needn't be a level. Weight in a distant band can pull a mark far out, and the centre too.", "Densities of states are of both spins, and are converged to about 5%, except beside narrow peaks and in dips. Those at the Fermi level are averaged over about 0.1 eV, so beside a steep edge they take in its tail.", "The rest of the states lies in shells that aren't named, such as most elements' outer s, or in no orbital, as between the atoms. Most metals' empty p shells aren't projected on, so their neighbours' counts and shares take in part of that weight."], "caution": "The crystal's structure or ground state is in some doubt; see the notes after the results.", "values": {"filled_shells": {"Zr 4d": {"electrons_per_atom": 2.5, "centre_eV": -4.14, "lower_mark_eV": -7.5, "upper_mark_eV": -0.8}, "C 2p": {"electrons_per_atom": 3.3, "centre_eV": -3.45, "lower_mark_eV": -5.0, "upper_mark_eV": -2.1}, "N 2p": {"electrons_per_atom": 4.2, "centre_eV": -5.1, "lower_mark_eV": -6.4, "upper_mark_eV": -3.3}}, "states_at_the_fermi_level_per_eV_per_atom": 0.3, "mean_states_per_eV_per_atom_in_ranges_from_the_fermi_level": {"−1.5 to 0 eV": 0.18, "−0.3 to 0 eV": 0.27, "0 to 0.3 eV": 0.3, "0 to 1.5 eV": 0.37}, "shares_at_the_fermi_level_percent": {"Zr 4d": 76, "N 2p": 13, "C 2p": 7, "the rest": 4}, "states_at_the_fermi_level_per_eV_per_atom_of_its_element": {"Zr 4d": 0.46, "C 2p": 0.13, "N 2p": 0.11}}, "structure": {"cell": {"a": 3.274, "c": 8.022}, "sites": [["Zr", "1a", 0, 0, 0], ["Zr", "2d", "1/3", "2/3", 0.3354], ["C", "1b", 0, 0, 0.5], ["N", "2d", "1/3", "2/3", 0.8393]], "relaxed_in": "r²SCAN", "starting_structure": "a calculated one, made by putting other elements into a structure from the Materials Project or the Crystallography Open Database and relaxing it with the learned potential PET-OMat"}, "ground_state": {"method": "r²SCAN", "program": "our DFT code", "energy_above_hull_meV_per_atom": 14, "magnetic_order": "none"}, "notes_on_the_results": {"notes": ["Within 1.5 eV of the Fermi level the density of states, per eV and atom and averaged over about 0.1 eV, is highest (0.42) at +1.45 eV. Within 1.5 eV of the Fermi level it is lowest (0.12) at the lower end of that range.", "The remaining notes are on the crystal's structure and ground state.", "The crystal lies 14 meV per atom above another structure of this formula, one from Alexandria in space group Immm."]}, "run_times": {"this_property": ["Our DFT code, r²SCAN single point with density of states (6 atoms, 720 k-points, 4,232-point k-mesh for the density of states): 25 s on 4 vCPUs (AMD EPYC)."]}}